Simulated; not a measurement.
{"formula": "BaMg2P2", "space_group": "P-3m1", "property": "refractive index and optical absorption", "method": {"name": "r²SCAN+rVV10 by independent particles, moved to HSE06's gap, without excitons, local fields, phonons or spin–orbit coupling", "program": "dft", "known_error": "In our tests on 54 crystals with direct gaps over 1.2 eV, it missed the refractive index measured below the gap by 3% on average, while Abbe numbers were about a quarter too high, and absorption near the edge was often only half the measured."}, "notes": ["The onsets share the error of HSE06's gap. In our tests on 150 semiconductors to which it gave 1 to 4 eV, HSE06 missed the measured gap by 0.3 eV on average, and was up to about 1 eV too narrow in ionic ones.", "The remaining notes are on the crystal's structure and ground state.", "The gap in r²SCAN+rVV10 is typically 20 to 30% too narrow, by our tests."], "caution": "Some of these results are doubtful; see the notes after them.", "values": {"refractive_index_at_long_wavelengths": 2.67, "electronic_permittivity": 7.14, "refractive_index_at_589_nm": 3.04, "refractive_index_at_589_nm_by_polarisation": {"across c": 3.01, "along c": 3.08}, "birefringence_at_long_wavelengths": 0.058, "birefringence_at_589_nm": 0.072, "abbe_number": null, "onset_of_direct_absorption_at_1_per_μm_eV": 2.49, "onset_above_band_gap_eV": 0.71, "onset_of_direct_absorption_at_10_per_μm_eV": 2.54, "direct_absorption_at_589_nm_per_μm": 0, "efficiency_of_an_ideal_solar_cell_0.5_μm_thick_by_direct_absorption_percent": 8.4}, "structure": {"cell": {"a": 4.355, "c": 7.578}, "sites": [["Ba", "1a", 0, 0, 0], ["Mg", "2d", "1/3", "2/3", 0.3771], ["P", "2d", "1/3", "2/3", 0.7231]], "relaxed_in": "r²SCAN+rVV10", "starting_structure": "a calculated one from the Materials Project"}, "ground_state": {"method": "r²SCAN+rVV10", "program": "dft", "energy_above_hull_meV_per_atom": 0, "magnetic_order": "none"}, "notes_on_the_results": {"notes": ["Every transition is moved up by 0.42 eV, which makes the least direct gap 2.49 eV, as in HSE06. The band gap in HSE06 is 1.79 eV, and without phonons nothing is absorbed between the two.", "The transition across r²SCAN+rVV10's least direct gap, at L, is allowed: its Kane energy 2|p|²/m is 2.6 eV, as a mean over polarisations (2.2 across c and 3.2 along c). That is summed over the 2 transitions within about 0.03 eV of the lowest.", "Up to 9 eV, the mean ε₂, smoothed, has peaks of 7.7 at 3.8 eV and 15 at 5.7 eV.", "The mean index rises by 0.6605 from 656 to 486 nm, for an Abbe number of 3.1, which doesn't count, since the crystal absorbs at or near those wavelengths.", "Sunlight (AM1.5G) offers 20.0 mA/cm² above the band gap of 1.79 eV, of which a film 500 nm thick on a mirror, with no reflection at its front, absorbs 6.3. With only the radiative loss of a perfect absorber with that gap, a film's efficiency would be 8.4%. That counts only direct absorption. With so indirect a gap a real film also absorbs with a phonon's help, as silicon does, and could be far more efficient."]}, "run_times": {"this_property": ["HSE06 single point (5 atoms, 144 k-points): 9 s on 16 vCPUs (AMD EPYC).", "r²SCAN+rVV10 single point with independent-particle optics, 2 runs (5 atoms, 196 k-points): 12 s (1 k-point for the optics, 15 empty bands) and 3.4 min (29 empty bands) on 4 vCPUs (AMD EPYC).", "Together these used 17 vCPU-minutes."]}}